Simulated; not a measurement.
{"formula": "Ti2Ta4Nb5", "space_group": "P-1", "property": "plasma frequency and Fermi velocity", "method": {"name": "r²SCAN", "program": "The DFT code and BoltzTraP2 26.3.1", "known_error": "In our tests on 28 metals, its plasma frequencies missed the measured ones by 13% in the median and were mostly too high, most of all in the magnets Fe and FeSn, at 1.7 and 2.6 times the measured."}, "notes": ["The sums over the Fermi surface are at 300 K, without spin–orbit coupling. The plasma frequency is Drude's, unscreened. All electrons are taken to have one mean free path λ, which isn't calculated. Correlations that make electrons heavier are left out."], "caution": "Some of these results are doubtful; see the notes after them.", "structure": {"cell": {"a": 2.836, "b": 7.192, "c": 9.775, "alpha": 92.99, "beta": 95.62, "gamma": 97.42}, "sites": [["Ti", "2i", 0.3874, 0.2755, 0.8177], ["Ta", "2i", 0.1142, 0.8188, 0.4521], ["Ta", "2i", 0.1591, 0.6354, 0.9096], ["Nb", "1a", 0, 0, 0], ["Nb", "2i", 0.2821, 0.4543, 0.3642], ["Nb", "2i", 0.4326, 0.0907, 0.2717]], "relaxed_in": "r²SCAN", "starting_structure": "a calculated one from the Alexandria database"}, "values": {"plasma_frequency_eV": 4.9, "rms_fermi_velocity_1e5_m_per_s": 3.47, "resistivity_times_mean_free_path_1e-16_ohm_m2": 7.84, "lowest_plasma_frequency_eV": 4.63, "highest_plasma_frequency_eV": 5.31, "resistivity_times_mean_free_path_along_best_axis_1e-16_ohm_m2": 6.72, "resistivity_times_mean_free_path_along_worst_axis_1e-16_ohm_m2": 8.7}, "ground_state": {"method": "r²SCAN", "program": "dft", "energy_above_hull_meV_per_atom": 24, "magnetic_order": "none"}, "notes_on_the_results": {"notes": ["The plasma frequency is 5.31 eV at 29° from [1−10], 4.75 at 18° from [110] and 4.63 at 3° from the normal to the ab plane, with a root mean square of 4.90. On their own k-mesh, these sums have 1.36 states per eV and atom at the Fermi level.", "The resistivity times λ is 6.72 × 10⁻¹⁶ Ω m² at 30° from a, 8.41 at 15° from [110] and 8.70 at 3° from c, with a harmonic mean of 7.84.", "These figures aren't quite converged: between the two densest k-meshes that were used, the lowest, the middle and the highest plasma frequency differ by 0.18, 0.24 and 0.27 eV, and their root mean square by 5%.", "A check of the slopes at some points suggests that the interpolation makes the plasma frequency about 3% too low."]}, "run_times": {"this_property": ["r²SCAN single point with band energies, 22 runs (11 atoms, 252 k-points): from 20 s (bands at 770 k-points) to 45 s (bands at 1,230 k-points) on 16 vCPUs, summing to 12 min.", "BoltzTraP2, band interpolation and Boltzmann transport, 3 runs (11 atoms): from 4 s (13 bands, 194 irreducible k-points) to 13 s (14 bands, 1,540 irreducible k-points) on 4 vCPUs (Intel Xeon), summing to 22 s.", "BoltzTraP2, band interpolation and Boltzmann transport, 2 runs (11 atoms, 14 bands): 45 s (4,538 irreducible k-points) and 10 min (12,292 irreducible k-points) on 32 vCPUs.", "Together these used 9.0 vCPU-hours."]}}